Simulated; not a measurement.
{"formula": "BaYAlS4", "space_group": "P2_1/m", "property": "band gap", "method": {"name": "HSE06, without phonons or spin–orbit coupling, but for the values that name the coupling", "program": "dft", "known_error": "In our tests on 150 semiconductors to which it gave 1 to 4 eV, HSE06 missed the measured gap by 0.3 eV on average, and was up to about 1 eV too narrow in ionic ones."}, "notes": ["Coordinates of k are in the reciprocal axes of the conventional cell."], "values": {"band_gap_eV": 2.73, "gap_type": "indirect", "valence_top_at": "Γ", "conduction_bottom_at": "zone-boundary point k = (0.5, 0, 0)", "least_direct_gap_eV": 2.93, "least_direct_gap_at": "zone-boundary point k = (0.5, 0, 0)", "band_gap_with_spin_orbit_eV": 2.73}, "structure": {"cell": {"a": 6.477, "b": 6.628, "c": 8.39, "beta": 107.9}, "sites": [["Ba", "2e", 0.2446, 0.25, 0.4375], ["Y", "2e", 0.2776, 0.25, 0.9478], ["Al", "2e", 0.7309, 0.25, 0.824], ["S", "2e", 0.9249, 0.25, 0.6473], ["S", "2e", 0.9456, 0.25, 0.0841], ["S", "4f", 0.4935, 0.505, 0.7812]], "relaxed_in": "r²SCAN+rVV10", "starting_structure": "a calculated one from the Alexandria database"}, "ground_state": {"method": "r²SCAN+rVV10", "program": "dft", "energy_above_hull_meV_per_atom": 51, "band_gap_eV": 2.18, "magnetic_order": "none"}, "notes_on_the_results": {"notes": ["Spin–orbit coupling doesn't change the gap in r²SCAN on this structure, and so is taken not to change HSE06's."]}, "run_times": {"this_property": ["HSE06 single point with band energies (14 atoms, 30 k-points, bands at 3 k-points): 25 s on 16 vCPUs (AMD EPYC).", "r²SCAN single point (14 atoms, 30 k-points): 7 s on 4 vCPUs (AMD EPYC).", "r²SCAN single point (14 atoms, 120 k-points): 8 s on 16 vCPUs (AMD EPYC).", "r²SCAN single point with band energies (14 atoms, 30 k-points, bands at 76 k-points): 9 s on 16 vCPUs (AMD EPYC).", "r²SCAN single point with band energies (14 atoms, 30 k-points, bands at 21 k-points): 14 s on 4 vCPUs (AMD EPYC).", "r²SCAN+SOC single point with band energies (14 atoms, 30 k-points, with a search for the band edges over many further k-points): 18 s on 16 vCPUs (AMD EPYC).", "Together these used 17 vCPU-minutes.", "Of these, the runs added for a study of the band edges with spin–orbit coupling (methods run: r²SCAN, r²SCAN+SOC) used 11 vCPU-minutes.", "A calculation may also rest on runs that weren't added for it."]}}